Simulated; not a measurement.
{"material": "amorphous B₀.₆Ge₀.₄O₁.₇ on GaN", "family": "amorphous insulators on GaN and silicon carbide", "design": {"channel": "GaN", "host": "B", "guest": "Ge", "share": 0.4, "nitrogen": 0}, "what": "one periodic stack of amorphous B₀.₆Ge₀.₄O₁.₇ and GaN(0001), with two interfaces", "formula": "Ga120B28Ge19H18N120O89", "method": "Quenched from the melt with the learned potential PET-MAD, and partly relaxed in r²SCAN with the channel's inner planes held. The barriers use this stack's line-up, HSE06 edges for the channel, and dielectric-dependent PBE0 edges for the vibrating glass. The channel is two mirrored halves, whose backs are capped with hydrogen and face each other across a gap.", "check_against_measurements": {"summary": "Barriers for holes were compared with 18 photoemission values from three groups, mostly of simple oxides on GaN. A change of insulator within one group's values was 0.63 eV off, against 1.03 eV for predicting no change, but among the metal oxides alone it was hardly better than predicting no change. Barriers for electrons failed the same check (1.6 eV off, no better than no change), and oxynitrides, the interface's own dipole and the other properties are unchecked.", "properties": {"barrier for holes": {"bar": "missed, with an error in a change of 0.63 eV, where 0.5 was allowed and predicting no change gives 1.03", "least_change_taken_as_resolved": "0.65 eV"}}, "failed": {"barrier for electrons": "an error in a change of 1.63 eV, against a bar of 0.50 and 1.60 for predicting no change"}}, "known_limit": "Against 12 measured cases on GaN and SiC, ten of this method's conduction edges were within about 0.8 eV, as often high as low. MgO's was about 3 eV too low, and that of an oxide of Al and Ti 1.5 eV too high. So a change in the barrier for electrons between insulators was no better than predicting none.", "caveats": ["By our own rule, a cell is partly crystallised if its cations' strongest Bragg peak is over half a perfect crystal's. Glassy ones have 0.15 to 0.4 of it, and some lie between.", "The hybrid's gaps of these glasses can miss those of real films by about 2 eV either way. Silica's is 9.9 eV against a measured 8.9 (Afanas'ev and Stesmans, 2000), and MgO's barriers on GaN are 2.3 eV for holes and 0.1 for electrons, against a measured 1.2 and 2.8 (Supardan and colleagues, 2019)."], "quench_ps": 13.8, "partly_crystallised": false, "strongest_bragg_peak_of_the_cations": 0.272, "barriers_ev": {"electrons": 2.901, "holes": 2.486}, "r2scan_gap_at_one_k_point_ev": 1.671, "largest_force_left_ev_angstrom": 0.087, "structure_from_learned_potential": {"lattice_angstrom": [[9.567, 5.524, 0.0], [-9.567, 5.524, 0.0], [0.0, 0.0, 47.995]], "sites_fractional": [["Ga", 0.997, 0.5021, 0.584], ["Ga", 0.167, 0.8281, 0.5846], ["Ga", 0.9962, 0.0007, 0.5847], ["Ga", 0.1622, 0.3337, 0.5808], ["Ga", 0.3274, 0.6634, 0.5851], ["Ga", 0.3325, 0.1671, 0.5819], ["Ga", 0.4925, 0.4982, 0.5852], ["Ga", 0.6653, 0.8278, 0.5852], ["Ga", 0.4978, 0.9993, 0.5821], ["Ga", 0.6687, 0.3288, 0.5846], ["Ga", 0.8239, 0.6568, 0.5867], ["Ga", 0.8332, 0.1623, 0.5806], ["N", 0.1658, 0.6649, 0.57], ["N", 0.3311, 0.9994, 0.57], ["N", 0.1642, 0.1644, 0.5704], ["N", 0.3308, 0.501, 0.5698], ["N", 0.4983, 0.8306, 0.5727], ["N", 0.5026, 0.3343, 0.5722], ["N", 0.6621, 0.6617, 0.5713], ["N", 0.8287, 0.9931, 0.57], ["N", 0.6657, 0.1627, 0.5698], ["N", 0.8275, 0.4979, 0.5708], ["N", 0.9956, 0.829, 0.5746], ["N", 0.9935, 0.3342, 0.57], ["Ga", 0.1671, 0.6664, 0.5302], ["Ga", 0.3328, 0.9995, 0.5298], ["Ga", 0.1662, 0.1659, 0.5298], ["Ga", 0.3341, 0.5012, 0.53], ["Ga", 0.4999, 0.8322, 0.531], ["Ga", 0.5013, 0.3346, 0.5308], ["Ga", 0.6662, 0.6658, 0.5309], ["Ga", 0.8324, 0.9981, 0.5298], ["Ga", 0.6664, 0.1667, 0.5296], ["Ga", 0.8325, 0.5003, 0.5306], ["Ga", 0.999, 0.8321, 0.5317], ["Ga", 0.9992, 0.3345, 0.5296], ["N", 0.0, 0.5, 0.5171], ["N", 0.1667, 0.8333, 0.5171], ["N", 0.0, 0.0, 0.5171], ["N", 0.1667, 0.3333, 0.5171], ["N", 0.3333, 0.6667, 0.5171], ["N", 0.3333, 0.1667, 0.5171], ["N", 0.5, 0.5, 0.5171], ["N", 0.6667, 0.8333, 0.5171], ["N", 0.5, 0.0, 0.5171], ["N", 0.6667, 0.3333, 0.5171], ["N", 0.8333, 0.6667, 0.5171], ["N", 0.8333, 0.1667, 0.5171], ["Ga", 0.0, 0.5, 0.4764], ["Ga", 0.1667, 0.8333, 0.4764], ["Ga", 0.0, 0.0, 0.4764], ["Ga", 0.1667, 0.3333, 0.4764], ["Ga", 0.3333, 0.6667, 0.4764], ["Ga", 0.3333, 0.1667, 0.4764], ["Ga", 0.5, 0.5, 0.4764], ["Ga", 0.6667, 0.8333, 0.4764], ["Ga", 0.5, 0.0, 0.4764], ["Ga", 0.6667, 0.3333, 0.4764], ["Ga", 0.8333, 0.6667, 0.4764], ["Ga", 0.8333, 0.1667, 0.4764], ["N", 0.1667, 0.6667, 0.463], ["N", 0.3333, 1.0, 0.463], ["N", 0.1667, 0.1667, 0.463], ["N", 0.3333, 0.5, 0.463], ["N", 0.5, 0.8333, 0.463], ["N", 0.5, 0.3333, 0.463], ["N", 0.6667, 0.6667, 0.463], ["N", 0.8333, 1.0, 0.463], ["N", 0.6667, 0.1667, 0.463], ["N", 0.8333, 0.5, 0.463], ["N", 0.0, 0.8333, 0.463], ["N", 1.0, 0.3333, 0.463], ["Ga", 0.1667, 0.6667, 0.4223], ["Ga", 0.3333, 1.0, 0.4223], ["Ga", 0.1667, 0.1667, 0.4223], ["Ga", 0.3333, 0.5, 0.4223], ["Ga", 0.5, 0.8333, 0.4223], ["Ga", 0.5, 0.3333, 0.4223], ["Ga", 0.6667, 0.6667, 0.4223], ["Ga", 0.8333, 1.0, 0.4223], ["Ga", 0.6667, 0.1667, 0.4223], ["Ga", 0.8333, 0.5, 0.4223], ["Ga", 0.0, 0.8333, 0.4223], ["Ga", 1.0, 0.3333, 0.4223], ["N", 0.0, 0.5, 0.4089], ["N", 0.1667, 0.8333, 0.4089], ["N", 0.0, 0.0, 0.4089], ["N", 0.1667, 0.3333, 0.4089], ["N", 0.3333, 0.6667, 0.4089], ["N", 0.3333, 0.1667, 0.4089], ["N", 0.5, 0.5, 0.4089], ["N", 0.6667, 0.8333, 0.4089], ["N", 0.5, 0.0, 0.4089], ["N", 0.6667, 0.3333, 0.4089], ["N", 0.8333, 0.6667, 0.4089], ["N", 0.8333, 0.1667, 0.4089], ["Ga", 0.0, 0.5, 0.3681], ["Ga", 0.1667, 0.8333, 0.3681], ["Ga", 0.0, 0.0, 0.3681], ["Ga", 0.1667, 0.3333, 0.3681], ["Ga", 0.3333, 0.6667, 0.3681], ["Ga", 0.3333, 0.1667, 0.3681], ["Ga", 0.5, 0.5, 0.3681], ["Ga", 0.6667, 0.8333, 0.3681], ["Ga", 0.5, 0.0, 0.3681], ["Ga", 0.6667, 0.3333, 0.3681], ["Ga", 0.8333, 0.6667, 0.3681], ["Ga", 0.8333, 0.1667, 0.3681], ["N", 0.1667, 0.6667, 0.3548], ["N", 0.3333, 1.0, 0.3548], ["N", 0.1667, 0.1667, 0.3548], ["N", 0.3333, 0.5, 0.3548], ["N", 0.5, 0.8333, 0.3548], ["N", 0.5, 0.3333, 0.3548], ["N", 0.6667, 0.6667, 0.3548], ["N", 0.8333, 1.0, 0.3548], ["N", 0.6667, 0.1667, 0.3548], ["N", 0.8333, 0.5, 0.3548], ["N", 0.0, 0.8333, 0.3548], ["N", 1.0, 0.3333, 0.3548], ["H", 0.3333, 1.0, 0.3335], ["H", 0.1667, 0.1667, 0.3335], ["H", 0.3333, 0.5, 0.3335], ["H", 0.5, 0.8333, 0.3335], ["H", 0.6667, 0.6667, 0.3335], ["H", 0.6667, 0.1667, 0.3335], ["H", 0.8333, 0.5, 0.3335], ["H", 0.0, 0.8333, 0.3335], ["H", 1.0, 0.3333, 0.3335], ["Ga", 0.9968, 0.4993, 0.9992], ["Ga", 0.1674, 0.834, 0.0072], ["Ga", 0.0079, 0.0019, 0.998], ["Ga", 0.17, 0.3384, 0.0001], ["Ga", 0.3419, 0.6734, 0.9992], ["Ga", 0.3338, 0.166, 0.0012], ["Ga", 0.51, 0.5016, 0.0013], ["Ga", 0.6775, 0.8327, 0.9986], ["Ga", 0.5038, 0.0027, 0.0011], ["Ga", 0.6555, 0.327, 0.998], ["Ga", 0.8296, 0.6668, 0.9981], ["Ga", 0.8373, 0.1668, 0.001], ["N", 0.1686, 0.6659, 0.0125], ["N", 0.3357, 0.0002, 0.0148], ["N", 0.1699, 0.1726, 0.0131], ["N", 0.3385, 0.5047, 0.0121], ["N", 0.5097, 0.8379, 0.0125], ["N", 0.4957, 0.3291, 0.0149], ["N", 0.6703, 0.6694, 0.0151], ["N", 0.8417, 0.0012, 0.0126], ["N", 0.6703, 0.1672, 0.0136], ["N", 0.8279, 0.4973, 0.0113], ["N", 0.0024, 0.8353, 0.0141], ["N", 0.0048, 0.3376, 0.0136], ["Ga", 0.1668, 0.6646, 0.0544], ["Ga", 0.3351, 0.0016, 0.0554], ["Ga", 0.1667, 0.1674, 0.0538], ["Ga", 0.3344, 0.5004, 0.0535], ["Ga", 0.5024, 0.8341, 0.0536], ["Ga", 0.5001, 0.333, 0.0545], ["Ga", 0.6675, 0.6676, 0.0545], ["Ga", 0.8343, 0.9996, 0.0534], ["Ga", 0.6677, 0.1675, 0.054], ["Ga", 0.8316, 0.4996, 0.0528], ["Ga", 0.998, 0.8336, 0.0546], ["Ga", 0.0007, 0.3337, 0.0541], ["N", 0.0, 0.5, 0.0674], ["N", 0.1667, 0.8333, 0.0674], ["N", 0.0, 0.0, 0.0674], ["N", 0.1667, 0.3333, 0.0674], ["N", 0.3333, 0.6667, 0.0674], ["N", 0.3333, 0.1667, 0.0674], ["N", 0.5, 0.5, 0.0674], ["N", 0.6667, 0.8333, 0.0674], ["N", 0.5, 0.0, 0.0674], ["N", 0.6667, 0.3333, 0.0674], ["N", 0.8333, 0.6667, 0.0674], ["N", 0.8333, 0.1667, 0.0674], ["Ga", 0.0, 0.5, 0.1082], ["Ga", 0.1667, 0.8333, 0.1082], ["Ga", 0.0, 0.0, 0.1082], ["Ga", 0.1667, 0.3333, 0.1082], ["Ga", 0.3333, 0.6667, 0.1082], ["Ga", 0.3333, 0.1667, 0.1082], ["Ga", 0.5, 0.5, 0.1082], ["Ga", 0.6667, 0.8333, 0.1082], ["Ga", 0.5, 0.0, 0.1082], ["Ga", 0.6667, 0.3333, 0.1082], ["Ga", 0.8333, 0.6667, 0.1082], ["Ga", 0.8333, 0.1667, 0.1082], ["N", 0.1667, 0.6667, 0.1216], ["N", 0.3333, 1.0, 0.1216], ["N", 0.1667, 0.1667, 0.1216], ["N", 0.3333, 0.5, 0.1216], ["N", 0.5, 0.8333, 0.1216], ["N", 0.5, 0.3333, 0.1216], ["N", 0.6667, 0.6667, 0.1216], ["N", 0.8333, 1.0, 0.1216], ["N", 0.6667, 0.1667, 0.1216], ["N", 0.8333, 0.5, 0.1216], ["N", 0.0, 0.8333, 0.1216], ["N", 1.0, 0.3333, 0.1216], ["Ga", 0.1667, 0.6667, 0.1623], ["Ga", 0.3333, 1.0, 0.1623], ["Ga", 0.1667, 0.1667, 0.1623], ["Ga", 0.3333, 0.5, 0.1623], ["Ga", 0.5, 0.8333, 0.1623], ["Ga", 0.5, 0.3333, 0.1623], ["Ga", 0.6667, 0.6667, 0.1623], ["Ga", 0.8333, 1.0, 0.1623], ["Ga", 0.6667, 0.1667, 0.1623], ["Ga", 0.8333, 0.5, 0.1623], ["Ga", 0.0, 0.8333, 0.1623], ["Ga", 1.0, 0.3333, 0.1623], ["N", 0.0, 0.5, 0.1757], ["N", 0.1667, 0.8333, 0.1757], ["N", 0.0, 0.0, 0.1757], ["N", 0.1667, 0.3333, 0.1757], ["N", 0.3333, 0.6667, 0.1757], ["N", 0.3333, 0.1667, 0.1757], ["N", 0.5, 0.5, 0.1757], ["N", 0.6667, 0.8333, 0.1757], ["N", 0.5, 0.0, 0.1757], ["N", 0.6667, 0.3333, 0.1757], ["N", 0.8333, 0.6667, 0.1757], ["N", 0.8333, 0.1667, 0.1757], ["Ga", 0.0, 0.5, 0.2165], ["Ga", 0.1667, 0.8333, 0.2165], ["Ga", 0.0, 0.0, 0.2165], ["Ga", 0.1667, 0.3333, 0.2165], ["Ga", 0.3333, 0.6667, 0.2165], ["Ga", 0.3333, 0.1667, 0.2165], ["Ga", 0.5, 0.5, 0.2165], ["Ga", 0.6667, 0.8333, 0.2165], ["Ga", 0.5, 0.0, 0.2165], ["Ga", 0.6667, 0.3333, 0.2165], ["Ga", 0.8333, 0.6667, 0.2165], ["Ga", 0.8333, 0.1667, 0.2165], ["N", 0.1667, 0.6667, 0.2298], ["N", 0.3333, 1.0, 0.2298], ["N", 0.1667, 0.1667, 0.2298], ["N", 0.3333, 0.5, 0.2298], ["N", 0.5, 0.8333, 0.2298], ["N", 0.5, 0.3333, 0.2298], ["N", 0.6667, 0.6667, 0.2298], ["N", 0.8333, 1.0, 0.2298], ["N", 0.6667, 0.1667, 0.2298], ["N", 0.8333, 0.5, 0.2298], ["N", 0.0, 0.8333, 0.2298], ["N", 1.0, 0.3333, 0.2298], ["H", 0.3333, 1.0, 0.251], ["H", 0.1667, 0.1667, 0.251], ["H", 0.3333, 0.5, 0.251], ["H", 0.5, 0.8333, 0.251], ["H", 0.6667, 0.6667, 0.251], ["H", 0.6667, 0.1667, 0.251], ["H", 0.8333, 0.5, 0.251], ["H", 0.0, 0.8333, 0.251], ["H", 1.0, 0.3333, 0.251], ["O", 0.3665, 0.7016, 0.7162], ["O", 0.7933, 0.7667, 0.9202], ["B", 0.2166, 0.1359, 0.832], ["Ge", 0.9004, 0.7242, 0.7392], ["O", 0.0643, 0.4074, 0.8286], ["O", 0.9962, 0.5816, 0.6173], ["O", 0.9264, 0.381, 0.662], ["O", 0.346, 0.1552, 0.6209], ["Ge", 0.2106, 0.3833, 0.8253], ["O", 0.2706, 0.8674, 0.7942], ["O", 0.2279, 0.0607, 0.7794], ["Ge", 0.5026, 0.2056, 0.8417], ["O", 0.3582, 0.2044, 0.8261], ["O", 0.9739, 0.1594, 0.6608], ["O", 0.8673, 0.6053, 0.6652], ["O", 0.6179, 0.4498, 0.7382], ["O", 0.384, 0.4122, 0.9584], ["O", 0.9844, 0.0365, 0.6216], ["O", 0.4043, 0.3069, 0.714], ["O", 0.5301, 0.9943, 0.7202], ["B", 0.7692, 0.4278, 0.8143], ["O", 0.8818, 0.4198, 0.8048], ["B", 0.38, 0.8376, 0.7948], ["O", 0.4871, 0.0428, 0.8428], ["B", 0.7352, 0.5649, 0.6559], ["O", 0.6873, 0.0844, 0.6685], ["O", 0.2773, 0.2732, 0.6559], ["Ge", 0.3032, 0.709, 0.6557], ["O", 0.8583, 0.1774, 0.9633], ["O", 0.4543, 0.4952, 0.6227], ["O", 0.2157, 0.1716, 0.9236], ["O", 0.5751, 0.235, 0.9653], ["Ge", 0.9827, 0.5564, 0.6529], ["Ge", 0.4168, 0.8399, 0.9404], ["O", 0.2861, 0.8107, 0.9161], ["O", 0.4649, 0.1228, 0.9227], ["O", 0.9868, 0.0423, 0.9051], ["O", 0.4112, 0.297, 0.7628], ["O", 0.744, 0.3401, 0.9082], ["O", 0.4381, 0.096, 0.7756], ["O", 0.5742, 0.8921, 0.9235], ["O", 0.2803, 0.0648, 0.7191], ["O", 0.7954, 0.7416, 0.7663], ["O", 0.6874, 0.6758, 0.6648], ["B", 0.0184, 0.8902, 0.8432], ["B", 0.17, 0.4003, 0.7728], ["O", 0.4721, 0.8478, 0.8705], ["O", 0.1417, 0.3444, 0.6177], ["B", 0.7943, 0.2521, 0.903], ["O", 0.7677, 0.5501, 0.8126], ["O", 0.6583, 0.3081, 0.8244], ["B", 0.4618, 0.699, 0.6985], ["O", 0.0437, 0.3895, 0.7788], ["Ge", 0.3426, 0.9958, 0.6385], ["B", 0.6935, 0.713, 0.6362], ["Ge", 0.9717, 0.3326, 0.9473], ["O", 0.136, 0.2634, 0.8869], ["B", 0.1821, 0.9279, 0.7263], ["Ge", 0.2866, 0.7503, 0.8826], ["O", 0.7379, 0.8931, 0.8749], ["B", 0.6117, 0.3284, 0.6789], ["O", 0.1543, 0.1894, 0.714], ["B", 0.1127, 0.1576, 0.9051], ["O", 0.3184, 0.4852, 0.9183], ["O", 0.9292, 0.2944, 0.9121], ["O", 0.1435, 0.2026, 0.826], ["O", 0.8285, 0.1331, 0.6205], ["B", 0.4097, 0.8969, 0.843], ["B", 0.196, 0.1046, 0.949], ["Ge", 0.6941, 0.1624, 0.6362], ["B", 0.2742, 0.184, 0.7155], ["O", 0.1427, 0.6679, 0.6696], ["O", 0.8561, 0.5545, 0.7249], ["B", 0.9366, 0.1111, 0.6345], ["O", 0.8748, 0.7381, 0.9634], ["O", 0.9889, 0.4843, 0.961], ["Ge", 0.2913, 0.4232, 0.6384], ["B", 0.4644, 0.1248, 0.9519], ["O", 0.0459, 0.8813, 0.7261], ["B", 0.3643, 0.1677, 0.772], ["O", 0.4331, 0.8321, 0.8195], ["O", 0.9481, 0.8255, 0.8676], ["O", 0.7072, 0.8173, 0.9618], ["O", 0.1484, 0.0097, 0.8451], ["O", 0.3184, 0.1203, 0.9624], ["O", 0.6241, 0.4289, 0.6609], ["B", 0.3027, 0.9914, 0.7842], ["Ge", 0.2416, 0.4442, 0.8853], ["O", 0.2386, 0.8456, 0.6201], ["Ge", 0.8695, 0.8776, 0.8925], ["O", 0.2436, 0.0436, 0.6607], ["O", 0.5189, 0.0403, 0.6213], ["B", 0.1261, 0.288, 0.7247], ["O", 0.7408, 0.6253, 0.6246], ["O", 0.5224, 0.1869, 0.671], ["O", 0.0335, 0.3156, 0.7111], ["O", 0.6842, 0.3463, 0.7027], ["O", 0.4312, 0.8174, 0.7701], ["O", 0.2336, 0.8412, 0.7331], ["Ge", 0.6314, 0.948, 0.8897], ["B", 0.9961, 0.4067, 0.8044], ["Ge", 0.8813, 0.7034, 0.7935], ["O", 0.2765, 0.447, 0.7921], ["O", 0.1869, 0.5687, 0.8833], ["O", 0.6131, 0.5013, 0.9697], ["O", 0.2644, 0.8263, 0.8532], ["O", 0.808, 0.7439, 0.708], ["O", 0.3887, 0.9086, 0.6662], ["B", 0.724, 0.4548, 0.7222], ["O", 0.7235, 0.3159, 0.621], ["B", 0.4802, 0.3531, 0.7381], ["O", 0.3266, 0.4673, 0.8533], ["Ge", 0.3889, 0.8419, 0.7367], ["Ge", 0.0393, 0.3262, 0.6751], ["B", 0.5196, 0.4423, 0.949], ["Ge", 0.5331, 0.0449, 0.6866], ["Ge", 0.5649, 0.2869, 0.9071], ["O", 0.4439, 0.983, 0.9627], ["O", 0.1529, 0.36, 0.957], ["O", 0.9947, 0.6958, 0.7692], ["O", 0.4461, 0.7046, 0.6704], ["B", 0.6934, 0.7121, 0.6953], ["O", 0.6743, 0.8082, 0.6236], ["O", 0.5044, 0.2802, 0.8738], ["O", 0.7139, 0.1304, 0.8883], ["B", 0.2832, 0.4189, 0.9431], ["O", 0.3588, 0.6947, 0.9613], ["O", 0.2148, 0.4613, 0.6675], ["O", 0.9646, 0.839, 0.8178], ["B", 0.7921, 0.7759, 0.9492], ["O", 0.5392, 0.4144, 0.9228], ["O", 0.3088, 0.6387, 0.6234], ["O", 0.1941, 0.3597, 0.7478], ["O", 0.576, 0.6974, 0.7078], ["B", 0.2812, 0.1639, 0.6464], ["O", 0.0722, 0.0402, 0.9618]]}, "structure_after_r2scan": {"lattice_angstrom": [[9.567, 5.524, 0.0], [-9.567, 5.524, 0.0], [0.0, 0.0, 47.995]], "sites_fractional": [["Ga", 0.9973, 0.5048, 0.5841], ["Ga", 0.1712, 0.8297, 0.5851], ["Ga", 0.9975, 0.0014, 0.5851], ["Ga", 0.1639, 0.3335, 0.5808], ["Ga", 0.3285, 0.6628, 0.5852], ["Ga", 0.3332, 0.1649, 0.5834], ["Ga", 0.495, 0.4969, 0.585], ["Ga", 0.6658, 0.8279, 0.5859], ["Ga", 0.4991, 0.9999, 0.5834], ["Ga", 0.6705, 0.3318, 0.5852], ["Ga", 0.8285, 0.6638, 0.5857], ["Ga", 0.834, 0.1625, 0.5812], ["N", 0.1671, 0.6649, 0.5701], ["N", 0.3341, 0.0001, 0.5702], ["N", 0.166, 0.1639, 0.5706], ["N", 0.3326, 0.5001, 0.57], ["N", 0.4991, 0.8311, 0.573], ["N", 0.5025, 0.332, 0.5722], ["N", 0.6611, 0.6622, 0.5709], ["N", 0.8295, 0.9939, 0.5702], ["N", 0.6673, 0.1644, 0.5705], ["N", 0.829, 0.5003, 0.5708], ["N", 0.0015, 0.8333, 0.5738], ["N", 0.9952, 0.3355, 0.5707], ["Ga", 0.1673, 0.6667, 0.5303], ["Ga", 0.3333, 0.9998, 0.5302], ["Ga", 0.1666, 0.1655, 0.5301], ["Ga", 0.3344, 0.5011, 0.5301], ["Ga", 0.5001, 0.8326, 0.5313], ["Ga", 0.501, 0.3339, 0.5311], ["Ga", 0.6657, 0.666, 0.5308], ["Ga", 0.8324, 0.9981, 0.5301], ["Ga", 0.6663, 0.1668, 0.5301], ["Ga", 0.8324, 0.5004, 0.5306], ["Ga", 0.0003, 0.8331, 0.5317], ["Ga", 0.9993, 0.3347, 0.5299], ["N", 0.0, 0.5, 0.5171], ["N", 0.1667, 0.8333, 0.5171], ["N", 0.0, 0.0, 0.5171], ["N", 0.1667, 0.3333, 0.5171], ["N", 0.3333, 0.6667, 0.5171], ["N", 0.3333, 0.1667, 0.5171], ["N", 0.5, 0.5, 0.5171], ["N", 0.6667, 0.8333, 0.5171], ["N", 0.5, 0.0, 0.5171], ["N", 0.6667, 0.3333, 0.5171], ["N", 0.8333, 0.6667, 0.5171], ["N", 0.8333, 0.1667, 0.5171], ["Ga", 0.0, 0.5, 0.4764], ["Ga", 0.1667, 0.8333, 0.4764], ["Ga", 0.0, 0.0, 0.4764], ["Ga", 0.1667, 0.3333, 0.4764], ["Ga", 0.3333, 0.6667, 0.4764], ["Ga", 0.3333, 0.1667, 0.4764], ["Ga", 0.5, 0.5, 0.4764], ["Ga", 0.6667, 0.8333, 0.4764], ["Ga", 0.5, 0.0, 0.4764], ["Ga", 0.6667, 0.3333, 0.4764], ["Ga", 0.8333, 0.6667, 0.4764], ["Ga", 0.8333, 0.1667, 0.4764], ["N", 0.1667, 0.6667, 0.463], ["N", 0.3333, 1.0, 0.463], ["N", 0.1667, 0.1667, 0.463], ["N", 0.3333, 0.5, 0.463], ["N", 0.5, 0.8333, 0.463], ["N", 0.5, 0.3333, 0.463], ["N", 0.6667, 0.6667, 0.463], ["N", 0.8333, 1.0, 0.463], ["N", 0.6667, 0.1667, 0.463], ["N", 0.8333, 0.5, 0.463], ["N", 0.0, 0.8333, 0.463], ["N", 1.0, 0.3333, 0.463], ["Ga", 0.1667, 0.6667, 0.4223], ["Ga", 0.3333, 1.0, 0.4223], ["Ga", 0.1667, 0.1667, 0.4223], ["Ga", 0.3333, 0.5, 0.4223], ["Ga", 0.5, 0.8333, 0.4223], ["Ga", 0.5, 0.3333, 0.4223], ["Ga", 0.6667, 0.6667, 0.4223], ["Ga", 0.8333, 1.0, 0.4223], ["Ga", 0.6667, 0.1667, 0.4223], ["Ga", 0.8333, 0.5, 0.4223], ["Ga", 0.0, 0.8333, 0.4223], ["Ga", 1.0, 0.3333, 0.4223], ["N", 0.0, 0.5, 0.4089], ["N", 0.1667, 0.8333, 0.4089], ["N", 0.0, 0.0, 0.4089], ["N", 0.1667, 0.3333, 0.4089], ["N", 0.3333, 0.6667, 0.4089], ["N", 0.3333, 0.1667, 0.4089], ["N", 0.5, 0.5, 0.4089], ["N", 0.6667, 0.8333, 0.4089], ["N", 0.5, 0.0, 0.4089], ["N", 0.6667, 0.3333, 0.4089], ["N", 0.8333, 0.6667, 0.4089], ["N", 0.8333, 0.1667, 0.4089], ["Ga", 0.0, 0.5, 0.3681], ["Ga", 0.1667, 0.8333, 0.3681], ["Ga", 0.0, 0.0, 0.3681], ["Ga", 0.1667, 0.3333, 0.3681], ["Ga", 0.3333, 0.6667, 0.3681], ["Ga", 0.3333, 0.1667, 0.3681], ["Ga", 0.5, 0.5, 0.3681], ["Ga", 0.6667, 0.8333, 0.3681], ["Ga", 0.5, 0.0, 0.3681], ["Ga", 0.6667, 0.3333, 0.3681], ["Ga", 0.8333, 0.6667, 0.3681], ["Ga", 0.8333, 0.1667, 0.3681], ["N", 0.1667, 0.6667, 0.3548], ["N", 0.3333, 1.0, 0.3548], ["N", 0.1667, 0.1667, 0.3548], ["N", 0.3333, 0.5, 0.3548], ["N", 0.5, 0.8333, 0.3548], ["N", 0.5, 0.3333, 0.3548], ["N", 0.6667, 0.6667, 0.3548], ["N", 0.8333, 1.0, 0.3548], ["N", 0.6667, 0.1667, 0.3548], ["N", 0.8333, 0.5, 0.3548], ["N", 0.0, 0.8333, 0.3548], ["N", 1.0, 0.3333, 0.3548], ["H", 0.3333, 1.0, 0.3335], ["H", 0.1667, 0.1667, 0.3335], ["H", 0.3333, 0.5, 0.3335], ["H", 0.5, 0.8333, 0.3335], ["H", 0.6667, 0.6667, 0.3335], ["H", 0.6667, 0.1667, 0.3335], ["H", 0.8333, 0.5, 0.3335], ["H", 0.0, 0.8333, 0.3335], ["H", 1.0, 0.3333, 0.3335], ["Ga", 0.9956, 0.4994, 0.9994], ["Ga", 0.1666, 0.8348, 0.0068], ["Ga", 0.0056, 0.0018, 0.9985], ["Ga", 0.1688, 0.3385, 0.0001], ["Ga", 0.34, 0.6732, 0.9993], ["Ga", 0.3323, 0.1659, 0.001], ["Ga", 0.5081, 0.5016, 0.0017], ["Ga", 0.6763, 0.8328, 0.9987], ["Ga", 0.5015, 0.0035, 0.0007], ["Ga", 0.6522, 0.3262, 0.9981], ["Ga", 0.8285, 0.6662, 0.9986], ["Ga", 0.8357, 0.1671, 0.0012], ["N", 0.1672, 0.6663, 0.0127], ["N", 0.3346, 0.001, 0.0149], ["N", 0.1689, 0.1727, 0.0131], ["N", 0.3373, 0.5049, 0.0123], ["N", 0.5084, 0.8388, 0.0123], ["N", 0.4934, 0.3291, 0.0152], ["N", 0.669, 0.6694, 0.0153], ["N", 0.84, 0.0016, 0.0129], ["N", 0.6684, 0.167, 0.0136], ["N", 0.8262, 0.4962, 0.0115], ["N", 0.0015, 0.8356, 0.0142], ["N", 0.004, 0.3377, 0.0138], ["Ga", 0.1666, 0.6649, 0.0544], ["Ga", 0.3349, 0.0017, 0.0553], ["Ga", 0.1667, 0.1676, 0.0538], ["Ga", 0.3341, 0.5004, 0.0536], ["Ga", 0.5025, 0.8345, 0.0534], ["Ga", 0.4997, 0.3329, 0.0547], ["Ga", 0.6674, 0.6676, 0.0546], ["Ga", 0.8341, 0.9996, 0.0535], ["Ga", 0.6672, 0.1673, 0.0539], ["Ga", 0.8312, 0.4992, 0.0529], ["Ga", 0.9982, 0.8337, 0.0546], ["Ga", 0.0006, 0.3337, 0.0541], ["N", 0.0, 0.5, 0.0674], ["N", 0.1667, 0.8333, 0.0674], ["N", 0.0, 0.0, 0.0674], ["N", 0.1667, 0.3333, 0.0674], ["N", 0.3333, 0.6667, 0.0674], ["N", 0.3333, 0.1667, 0.0674], ["N", 0.5, 0.5, 0.0674], ["N", 0.6667, 0.8333, 0.0674], ["N", 0.5, 0.0, 0.0674], ["N", 0.6667, 0.3333, 0.0674], ["N", 0.8333, 0.6667, 0.0674], ["N", 0.8333, 0.1667, 0.0674], ["Ga", 0.0, 0.5, 0.1082], ["Ga", 0.1667, 0.8333, 0.1082], ["Ga", 0.0, 0.0, 0.1082], ["Ga", 0.1667, 0.3333, 0.1082], ["Ga", 0.3333, 0.6667, 0.1082], ["Ga", 0.3333, 0.1667, 0.1082], ["Ga", 0.5, 0.5, 0.1082], ["Ga", 0.6667, 0.8333, 0.1082], ["Ga", 0.5, 0.0, 0.1082], ["Ga", 0.6667, 0.3333, 0.1082], ["Ga", 0.8333, 0.6667, 0.1082], ["Ga", 0.8333, 0.1667, 0.1082], ["N", 0.1667, 0.6667, 0.1216], ["N", 0.3333, 1.0, 0.1216], ["N", 0.1667, 0.1667, 0.1216], ["N", 0.3333, 0.5, 0.1216], ["N", 0.5, 0.8333, 0.1216], ["N", 0.5, 0.3333, 0.1216], ["N", 0.6667, 0.6667, 0.1216], ["N", 0.8333, 1.0, 0.1216], ["N", 0.6667, 0.1667, 0.1216], ["N", 0.8333, 0.5, 0.1216], ["N", 0.0, 0.8333, 0.1216], ["N", 1.0, 0.3333, 0.1216], ["Ga", 0.1667, 0.6667, 0.1623], ["Ga", 0.3333, 1.0, 0.1623], ["Ga", 0.1667, 0.1667, 0.1623], ["Ga", 0.3333, 0.5, 0.1623], ["Ga", 0.5, 0.8333, 0.1623], ["Ga", 0.5, 0.3333, 0.1623], ["Ga", 0.6667, 0.6667, 0.1623], ["Ga", 0.8333, 1.0, 0.1623], ["Ga", 0.6667, 0.1667, 0.1623], ["Ga", 0.8333, 0.5, 0.1623], ["Ga", 0.0, 0.8333, 0.1623], ["Ga", 1.0, 0.3333, 0.1623], ["N", 0.0, 0.5, 0.1757], ["N", 0.1667, 0.8333, 0.1757], ["N", 0.0, 0.0, 0.1757], ["N", 0.1667, 0.3333, 0.1757], ["N", 0.3333, 0.6667, 0.1757], ["N", 0.3333, 0.1667, 0.1757], ["N", 0.5, 0.5, 0.1757], ["N", 0.6667, 0.8333, 0.1757], ["N", 0.5, 0.0, 0.1757], ["N", 0.6667, 0.3333, 0.1757], ["N", 0.8333, 0.6667, 0.1757], ["N", 0.8333, 0.1667, 0.1757], ["Ga", 0.0, 0.5, 0.2165], ["Ga", 0.1667, 0.8333, 0.2165], ["Ga", 0.0, 0.0, 0.2165], ["Ga", 0.1667, 0.3333, 0.2165], ["Ga", 0.3333, 0.6667, 0.2165], ["Ga", 0.3333, 0.1667, 0.2165], ["Ga", 0.5, 0.5, 0.2165], ["Ga", 0.6667, 0.8333, 0.2165], ["Ga", 0.5, 0.0, 0.2165], ["Ga", 0.6667, 0.3333, 0.2165], ["Ga", 0.8333, 0.6667, 0.2165], ["Ga", 0.8333, 0.1667, 0.2165], ["N", 0.1667, 0.6667, 0.2298], ["N", 0.3333, 1.0, 0.2298], ["N", 0.1667, 0.1667, 0.2298], ["N", 0.3333, 0.5, 0.2298], ["N", 0.5, 0.8333, 0.2298], ["N", 0.5, 0.3333, 0.2298], ["N", 0.6667, 0.6667, 0.2298], ["N", 0.8333, 1.0, 0.2298], ["N", 0.6667, 0.1667, 0.2298], ["N", 0.8333, 0.5, 0.2298], ["N", 0.0, 0.8333, 0.2298], ["N", 1.0, 0.3333, 0.2298], ["H", 0.3333, 1.0, 0.251], ["H", 0.1667, 0.1667, 0.251], ["H", 0.3333, 0.5, 0.251], ["H", 0.5, 0.8333, 0.251], ["H", 0.6667, 0.6667, 0.251], ["H", 0.6667, 0.1667, 0.251], ["H", 0.8333, 0.5, 0.251], ["H", 0.0, 0.8333, 0.251], ["H", 1.0, 0.3333, 0.251], ["O", 0.4083, 0.7475, 0.7161], ["O", 0.792, 0.761, 0.9207], ["B", 0.2111, 0.148, 0.8341], ["Ge", 0.91, 0.7303, 0.743], ["O", 0.0475, 0.4066, 0.8277], ["O", 0.9994, 0.5848, 0.6176], ["O", 0.9341, 0.3889, 0.6613], ["O", 0.3385, 0.138, 0.6219], ["Ge", 0.1985, 0.3904, 0.8254], ["O", 0.2684, 0.8728, 0.7951], ["O", 0.2207, 0.0668, 0.7831], ["Ge", 0.4985, 0.2136, 0.8427], ["O", 0.3533, 0.2173, 0.829], ["O", 0.9731, 0.1572, 0.6616], ["O", 0.8933, 0.6272, 0.6693], ["O", 0.627, 0.4459, 0.7474], ["O", 0.38, 0.4111, 0.9585], ["O", 0.9781, 0.0321, 0.6221], ["O", 0.4181, 0.3223, 0.7202], ["O", 0.544, 0.0374, 0.7242], ["B", 0.7632, 0.4294, 0.8142], ["O", 0.8661, 0.4125, 0.8022], ["B", 0.385, 0.8539, 0.7958], ["O", 0.4728, 0.0485, 0.8477], ["B", 0.7594, 0.5959, 0.6699], ["O", 0.7013, 0.1237, 0.6714], ["O", 0.2759, 0.2508, 0.6587], ["Ge", 0.2898, 0.6387, 0.657], ["O", 0.8524, 0.1802, 0.9636], ["O", 0.4587, 0.4683, 0.623], ["O", 0.2036, 0.1658, 0.9233], ["O", 0.5575, 0.2257, 0.9668], ["Ge", 0.9904, 0.5653, 0.653], ["Ge", 0.4058, 0.8344, 0.9406], ["O", 0.2743, 0.8072, 0.9168], ["O", 0.4539, 0.1199, 0.9228], ["O", 0.9706, 0.0426, 0.9063], ["O", 0.4046, 0.308, 0.7688], ["O", 0.7382, 0.3307, 0.9121], ["O", 0.4336, 0.1089, 0.7811], ["O", 0.5658, 0.8881, 0.9247], ["O", 0.2829, 0.0785, 0.7217], ["O", 0.8027, 0.7483, 0.7692], ["O", 0.7262, 0.7095, 0.6656], ["B", 0.0194, 0.9012, 0.8456], ["B", 0.1704, 0.4172, 0.7729], ["O", 0.4614, 0.8473, 0.8719], ["O", 0.1443, 0.3212, 0.6182], ["B", 0.7896, 0.246, 0.9048], ["O", 0.7757, 0.5587, 0.816], ["O", 0.6463, 0.3106, 0.823], ["B", 0.5002, 0.7545, 0.6966], ["O", 0.0377, 0.3918, 0.7777], ["Ge", 0.347, 0.9733, 0.6416], ["B", 0.7258, 0.7346, 0.6352], ["Ge", 0.9699, 0.3338, 0.9476], ["O", 0.1263, 0.2595, 0.8866], ["B", 0.1876, 0.9384, 0.7276], ["Ge", 0.2741, 0.7472, 0.8831], ["O", 0.7248, 0.8834, 0.8763], ["B", 0.6194, 0.3481, 0.6868], ["O", 0.1694, 0.2135, 0.7152], ["B", 0.0999, 0.1541, 0.9052], ["O", 0.311, 0.4807, 0.9182], ["O", 0.928, 0.2927, 0.9125], ["O", 0.1374, 0.2111, 0.8259], ["O", 0.8309, 0.1397, 0.6215], ["B", 0.4027, 0.903, 0.8446], ["B", 0.1842, 0.0996, 0.9487], ["Ge", 0.6971, 0.1719, 0.6371], ["B", 0.2857, 0.2023, 0.7189], ["O", 0.1569, 0.6637, 0.6691], ["O", 0.861, 0.5593, 0.7295], ["B", 0.9349, 0.1108, 0.6348], ["O", 0.8731, 0.7332, 0.9638], ["O", 0.9894, 0.4861, 0.9613], ["Ge", 0.2951, 0.3897, 0.6379], ["B", 0.4489, 0.1183, 0.952], ["O", 0.049, 0.8854, 0.7277], ["B", 0.3578, 0.1783, 0.7779], ["O", 0.4379, 0.8512, 0.8207], ["O", 0.946, 0.829, 0.8691], ["O", 0.7085, 0.8168, 0.9621], ["O", 0.144, 0.0255, 0.8487], ["O", 0.3056, 0.1128, 0.9623], ["O", 0.6436, 0.4697, 0.674], ["B", 0.297, 0.9987, 0.7872], ["Ge", 0.227, 0.4409, 0.8858], ["O", 0.253, 0.8369, 0.6193], ["Ge", 0.8611, 0.8758, 0.8934], ["O", 0.2396, 0.0204, 0.6617], ["O", 0.5262, 0.0413, 0.6227], ["B", 0.1396, 0.3118, 0.7251], ["O", 0.7815, 0.6649, 0.6224], ["O", 0.5271, 0.2195, 0.6753], ["O", 0.0433, 0.3336, 0.711], ["O", 0.688, 0.347, 0.71], ["O", 0.4431, 0.8423, 0.7713], ["O", 0.2445, 0.8555, 0.7337], ["Ge", 0.622, 0.9438, 0.8907], ["B", 0.9832, 0.4047, 0.8029], ["Ge", 0.8879, 0.7119, 0.7969], ["O", 0.2716, 0.4646, 0.7933], ["O", 0.1716, 0.5654, 0.8853], ["O", 0.6094, 0.4992, 0.9701], ["O", 0.2546, 0.8233, 0.8535], ["O", 0.7985, 0.7337, 0.7116], ["O", 0.4157, 0.9319, 0.6713], ["B", 0.7298, 0.4552, 0.7296], ["O", 0.7199, 0.3236, 0.6222], ["B", 0.4866, 0.3609, 0.7453], ["O", 0.312, 0.4729, 0.8537], ["Ge", 0.4092, 0.8752, 0.7377], ["Ge", 0.0342, 0.3225, 0.6753], ["B", 0.5161, 0.4415, 0.9494], ["Ge", 0.5441, 0.0792, 0.6897], ["Ge", 0.5622, 0.2849, 0.9082], ["O", 0.4307, 0.9762, 0.9629], ["O", 0.1489, 0.3576, 0.9574], ["O", 0.0041, 0.7063, 0.7729], ["O", 0.4524, 0.6931, 0.6711], ["B", 0.7253, 0.7634, 0.6951], ["O", 0.6767, 0.8132, 0.6244], ["O", 0.5208, 0.298, 0.8744], ["O", 0.7099, 0.1263, 0.8896], ["B", 0.2785, 0.4164, 0.9432], ["O", 0.3517, 0.6895, 0.9615], ["O", 0.2202, 0.4493, 0.6661], ["O", 0.9737, 0.8525, 0.8197], ["B", 0.7914, 0.7725, 0.9496], ["O", 0.5361, 0.4128, 0.9234], ["O", 0.3109, 0.6144, 0.6223], ["O", 0.2064, 0.3885, 0.7477], ["O", 0.641, 0.8168, 0.701], ["B", 0.2779, 0.1407, 0.6477], ["O", 0.0615, 0.0374, 0.962]]}, "definitions": "The barrier for holes is the channel's valence edge less the insulator's, and that for electrons is the insulator's conduction edge less the channel's. By our own rule, the glass's valence edge passes over one filled level for every 20 anions, which in oxides usually puts it 0.2 to 0.7 eV under the highest, and with nitrogen can put it further. Its conduction edge passes over up to as many empty levels that are spread over fewer than ten atoms.", "run_times": ["r²SCAN and HSE06 on the channel's crystal (4 atoms): 11 s on 16 vCPUs (Intel Xeon).", "melt, quench and vibrations of the glass with PET-MAD, 6 runs (127 atoms): 1,217 to 2,558 s each on 4 vCPUs (AMD EPYC, Intel Xeon).", "r²SCAN relaxation of the glass in the DFT code, 6 runs (127 atoms): 387 to 857 s each on 16 vCPUs (Intel Xeon).", "levels of the glass in the DFT code, once with HSE06 and twice with dielectric-dependent PBE0, 6 runs (127 atoms): 443 to 646 s each on 16 vCPUs (Intel Xeon).", "melt and quench of the insulator on the channel with PET-MAD, 10 runs (304 atoms): 1,016 to 1,918 s each on 16 vCPUs (AMD EPYC).", "r²SCAN relaxation of the stack in the DFT code, 10 runs (394 atoms): 383 to 2,064 s each on 16 vCPUs (Intel Xeon)."]}